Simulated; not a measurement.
{"formula": "InTeF", "space_group": "P2_1/m", "property": "one free layer's structure and bands, and the energy to peel it off the crystal", "method": {"name": "r²SCAN+rVV10, with HSE06 for the gap that is marked so", "program": "dft", "known_error": "In our tests its exfoliation energies lay within the wide scatter of measurements for three crystals and 35% under the one measurement for a fourth, the gaps of 11 monolayers were on average a fifth narrower than tunnelling spectra give on a substrate (which itself narrows them), and the ionisation energies of three dichalcogenides were within 0.15 eV of the usual values on a substrate, so that with the narrow gaps their affinities came out 0.4 to 0.6 eV too large, while wide-gap BN's ionisation energy was 1.5 eV too small. Those tests were all without HSE06."}, "notes": ["X lies along the layer's a, and Y along its b.", "The layer's other figures leave out spin–orbit coupling.", "The shortest contact between the crystal's layers is Te–F.", "The layer was relaxed with about 14 Å of vacuum between its images, keeping its symmetry, and wasn't tested for distortions or unstable vibrations. Its cell is converged to about 0.3% by its stress, with any steps made between relaxations in fixed cells.", "The space group and the ground state are the bulk crystal's, as are the sizes of the errors in the later notes, though their warnings about the method hold for the layer too.", "The remaining notes are on the crystal's structure and ground state.", "The gap in r²SCAN+rVV10 is typically 20 to 30% too narrow, by our tests."], "caution": "Some of these results are doubtful; see the notes after them.", "structure": {"free_layer": {"layer_group_in_its_standard_setting": "p2_1/m11", "cell": {"a": 4.144, "b": 5.837, "gamma": 90.0}, "columns": ["element", "x", "y", "height_Å"], "atoms": [["In", 0.2499, 0.2365, -0.343], ["In", 0.7499, 0.7635, 0.343], ["Te", 0.7499, 0.0438, -1.959], ["Te", 0.2499, 0.9562, 1.959], ["F", 0.2499, 0.5885, -0.656], ["F", 0.7499, 0.4115, 0.656]], "relaxed_in": "r²SCAN+rVV10"}, "bulk_crystal": {"cell": {"a": 5.853, "b": 4.143, "c": 6.638, "beta": 111.78}, "sites": [["In", "2e", 0.2386, 0.25, 0.4431], ["Te", "2e", 0.6757, 0.25, 0.8186], ["F", "2e", 0.8672, 0.25, 0.3985]], "relaxed_in": "r²SCAN+rVV10", "starting_structure": "a calculated one from the Alexandria database"}}, "values": {"exfoliation_energy_meV_per_Å2": 16.8, "exfoliation_energy_meV_per_atom": 68, "layer_band_gap_eV": 1.86, "layer_gap_is_direct": true, "layer_valence_top_at": "Y", "layer_conduction_bottom_at": "Y", "layer_band_gap_hse06_eV": 2.29, "layer_band_gap_with_spin_orbit_eV": 1.84, "layer_ionisation_energy_eV": 5.52, "layer_electron_affinity_eV": 3.66, "layer_magnetic_order": "none", "layer_thickness_between_outermost_nuclei_Å": 3.92, "layer_strain_when_freed_percent": {"least": -0.3, "greatest": 0.0}, "layer_spacing_in_the_crystal_Å": 6.16, "shortest_contact_between_layers_Å": 3.59}, "ground_state": {"method": "r²SCAN+rVV10", "program": "dft", "energy_above_hull_meV_per_atom": 56, "magnetic_order": "none"}, "notes_on_the_results": {"notes": ["Where the edges lie is less sure than the gap, since other valleys may come close.", "In HSE06, by the DFT code, at the same positions and without spin–orbit coupling, the layer's gap is 2.29 eV, direct or nearly so. The crystal's gap in HSE06 is 1.64 eV.", "In the DFT code's r²SCAN+rVV10, the layer's gap is 1.84 eV with spin–orbit coupling and 1.86 eV without.", "The remaining notes are on the crystal's structure and ground state.", "The crystal's relaxation began in space group P-1 with 6 atoms in the primitive cell, and ended within 0.03 Å of the higher symmetry of space group P2_1/m."]}, "run_times": {"this_property": ["r²SCAN+rVV10 single point, 6 runs (6 atoms): from 9 s to 11 s (both of those: 120 k-points) on 4 vCPUs (AMD EPYC), summing to 60 s.", "r²SCAN+rVV10 relaxation in a fixed cell, 4 runs (6 atoms, 24 k-points, cell with vacuum): from 12 s (4 steps) to 18 s (6 steps) on 4 vCPUs (AMD EPYC), summing to 60 s.", "r²SCAN+rVV10 single point with band energies, 2 runs (6 atoms, 24 k-points, bands at 69 k-points, cell with vacuum): 9 to 12 s each on 16 vCPUs (AMD EPYC).", "r²SCAN+rVV10 single point with band energies, 2 runs (6 atoms, 24 k-points, bands at 12 k-points, cell with vacuum): 11 to 16 s each on 4 vCPUs (AMD EPYC).", "HSE06 single point with band energies, 2 runs (6 atoms, bands at 3 k-points): 12 s (96 k-points) and 22 s (24 k-points) on 16 vCPUs (AMD EPYC).", "r²SCAN+rVV10+SOC single point with band energies (6 atoms, 16 k-points, bands at 10 k-points, cell with vacuum): 9 s on 16 vCPUs (AMD EPYC).", "Together these used 27 vCPU-minutes."]}}